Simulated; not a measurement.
{"formula": "Sr4ZrTi3O12", "space_group": "Pmmm", "property": "Seebeck coefficient against doping and temperature", "of": {"carriers": "holes"}, "method": {"name": "Boltzmann equation at a constant relaxation time, on r²SCAN's bands with spin–orbit coupling", "program": "The DFT code and BoltzTraP2 26.3.1", "known_error": "In our only tests with gaps over 1 eV in r²SCAN, on three oxides and TiCoSb, whose gaps reach 2.2 eV, it fell short of all 14 measured coefficients, typically by a third. Our checks add no k-points between the lines that a note describes, so a value can occasionally be off by several times what they show, above all where many bands cross near an edge, as in a supercell."}, "notes": ["Each mass is that of one parabolic band with as many holes and the same conductivity or Seebeck coefficient.", "The values without an axis are for grains of all orientations side by side.", "While one sign of carrier conducts, the coefficient depends on how the relaxation time changes with energy, and not on its length. The second set of values has scattering in proportion to the density of states, which in doped crystals missed measurements by more, nearly always falling short, and sometimes had the wrong sign.", "Doping only moves the Fermi level in the static crystal's bands, which is crude at 10²¹ per cm³. Phonon drag and polarons are left out, and whether the crystal can be so doped or so heated isn't calculated.", "The remaining notes are on the crystal's structure and ground state.", "The gap in r²SCAN is typically 20 to 30% too narrow, by our tests."], "caution": "Some of these results are doubtful; see the notes after them.", "structure": {"cell": {"a": 3.988, "b": 5.601, "c": 11.208}, "sites": [["Sr", "1a", 0, 0, 0], ["Sr", "1c", 0, 0, 0.5], ["Sr", "2r", 0, 0.5, 0.2606], ["Zr", "1f", 0.5, 0.5, 0], ["Ti", "1h", 0.5, 0.5, 0.5], ["Ti", "2s", 0.5, 0, 0.2549], ["O", "1e", 0, 0.5, 0], ["O", "1g", 0, 0.5, 0.5], ["O", "2q", 0, 0, 0.2584], ["O", "4v", 0.5, 0.2395, 0.1314], ["O", "4v", 0.5, 0.2527, 0.3773]], "relaxed_in": "r²SCAN", "starting_structure": "a calculated one from the Materials Project"}, "values": {"net_doping_per_cm3": [1e+18, 1e+19, 1e+20, 1e+21], "seebeck_coefficient_microvolt_per_K": {"300 K": [706, 509, 316, 144], "600 K": [793, 595, 397, 204], "900 K": [835, 637, 438, 242]}, "seebeck_coefficient_with_scattering_by_density_of_states_microvolt_per_K": {"300 K": [605, 408, 225, 98], "600 K": [743, 545, 350, 178], "900 K": [804, 606, 408, 220]}, "seebeck_coefficient_by_axis_microvolt_per_K": {"a": {"300 K": [698, 500, 308, 146], "600 K": [796, 598, 400, 209], "900 K": [838, 639, 441, 244]}, "b": {"300 K": [704, 506, 313, 139], "600 K": [791, 593, 395, 202], "900 K": [836, 638, 440, 244]}, "c": {"300 K": [729, 531, 334, 143], "600 K": [791, 592, 394, 196], "900 K": [829, 631, 432, 235]}}, "conductivity_over_relaxation_time_1e18_per_ohm_m_s": {"300 K": [0.012, 0.12, 1.2, 12], "600 K": [0.011, 0.11, 1.1, 11], "900 K": [0.01, 0.1, 1.0, 10]}, "conductivity_over_relaxation_time_by_axis_1e18_per_ohm_m_s": {"a": {"300 K": [0.018, 0.18, 1.7, 16], "600 K": [0.016, 0.16, 1.6, 15], "900 K": [0.015, 0.15, 1.5, 15]}, "b": {"300 K": [0.011, 0.11, 1.0, 10], "600 K": [0.0094, 0.094, 0.94, 9.0], "900 K": [0.0088, 0.088, 0.88, 8.6]}, "c": {"300 K": [0.0081, 0.081, 0.82, 8.9], "600 K": [0.0078, 0.078, 0.78, 7.6], "900 K": [0.0072, 0.072, 0.71, 6.9]}}, "fermi_level_below_the_valence_band_top_eV": {"300 K": [-0.13, -0.07, -0.01, 0.07], "600 K": [-0.34, -0.22, -0.1, 0.04], "900 K": [-0.56, -0.38, -0.2, -0.01]}, "conductivity_mass_in_electron_masses": {"300 K": [2.3, 2.3, 2.3, 2.4], "600 K": [2.6, 2.6, 2.6, 2.6], "900 K": [2.7, 2.7, 2.7, 2.8]}, "seebeck_mass_in_electron_masses": {"300 K": [5.2, 5.2, 5.4, 5.7], "600 K": [5.1, 5.1, 5.1, 5.0], "900 K": [4.7, 4.7, 4.7, 4.6]}, "highest_power_factor_over_relaxation_time_1e10_W_per_m_K2_s": {"300 K": 24, "600 K": 44, "900 K": 59}, "doping_at_that_power_factor_per_cm3": {"300 K": 1e+21, "600 K": 1e+21, "900 K": 1e+21}, "seebeck_coefficient_at_that_power_factor_microvolt_per_K": {"300 K": 144, "600 K": 204, "900 K": 242}, "gap_of_these_bands_eV": 2.46}, "ground_state": {"method": "r²SCAN", "program": "dft", "energy_above_hull_meV_per_atom": 26, "magnetic_order": "none"}, "notes_on_the_results": {"notes": ["The bands have a gap of 2.46 eV, against a gap of 2.47 eV without spin–orbit coupling.", "Within 0.3 eV of their top, the valence bands have maxima at the zone-boundary point k = (0.5, 0, 0) (one valley), at the zone-boundary point k = (0.5, 0, 0) (one valley, 0.03 eV lower), at the zone-boundary point k = (0.5, 0, 0) (one valley, 0.05 eV lower), at a point near k = (0.5, 0.25, 0.5) (2 valleys, 0.08 eV lower) and further off at other points. Here k is in the reciprocal axes of the conventional cell. Valleys with a barrier of under 15 meV between them count as one. Where two bands cross, the interpolation can make the crossing look like a valley.", "The sums count the calculated bands' states within 1.2 eV of the band edges, with BoltzTraP2's limit on the Fermi function's argument (fd._FD_XMAX) set to 60. For the second set, our script finds the mean squared velocity at each energy in bins of 0.005 meV, on up to eight randomly shifted k-meshes.", "BoltzTraP2 interpolated the bands from 592 k-points that symmetry leaves distinct, and misses further points near the edges by about 1 meV. The crystal's lattice planes lie up to 11.2 Å apart, so each k-point near a band edge was put on a line of 12 across the zone, at right angles to those planes. As a check, the sums were repeated with lines of half as many, and with a Fourier series that is smoother from one line to the next, each time with other random shifts. That changes the given tables of Seebeck coefficients and conductivities by 2% or less, with a coefficient's size taken as at least 86 μV/K and at most 500.", "The highest power factor is sought among the dopings of 10¹⁷ to 10²¹ per cm³ that give the coefficient the carriers' own sign, and leave the Fermi level within 0.5 eV of the gap. At 300, 600 and 900 K it is still rising at one of those limits."]}, "run_times": {"this_property": ["r²SCAN+SOC single point with band energies, 3 runs (20 atoms, 32 k-points): from 26 s (bands at 42 k-points) to 89 s (bands at 207 k-points) on 16 vCPUs (AMD EPYC), summing to 2.4 min.", "r²SCAN+SOC single point with band energies, 2 runs (20 atoms, 32 k-points, bands at 164 k-points): 62 s to 2.2 min each on 16 vCPUs (Intel Xeon).", "BoltzTraP2, band interpolation and Boltzmann transport, 3 runs (20 atoms, 18 bands): from 28 s to 31 s (both of those: 592 irreducible k-points) on 4 vCPUs (AMD EPYC), summing to 88 s.", "BoltzTraP2, band interpolation and search for valleys (20 atoms, 18 bands, 270 irreducible k-points): 3 s on 4 vCPUs (Intel Xeon).", "Together these used 97 vCPU-minutes."]}}